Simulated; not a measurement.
{"molecule": "Ru(C2H4)(CO)4", "what": "How tetracarbonyl(ethylene)ruthenium ionises, takes up an electron and breaks into ions, in the gas", "formula": "C6H4O4Ru", "ligands": {"C2H4": "ethylene", "CO": "carbonyl"}, "about": "Each species is calculated as one molecule in vacuum, in its lowest form found. Molecules are chosen to fill series, and some have never been made.", "series": ["The ions of M(C2H4)(CO)4, in the gas", "The ions of Ru(CO)4L (L neutral), in the gas", "The ions of Ru(C2H4)(CO)ₙ, in the gas", "Ions by the loss of C2H4 from M(C2H4)(CO)4, in the gas", "Ions by the loss of L from Ru(CO)4L (L neutral), in the gas", "Ions by the loss of C2H4 from Ru(C2H4)(CO)ₙ, in the gas", "Ions by the loss of CO from M(C2H4)(CO)4, in the gas", "Ions by the loss of CO from Ru(CO)4L (L neutral), in the gas", "Ions by the loss of CO from Ru(C2H4)(CO)ₙ, in the gas"], "method": {"program": "PySCF 2.15.1, with density fitting. Our own code converges most of its orbitals, by direct minimisation, moves the atoms, and does some of its sums in a faster order.", "structures": "Relaxed in ωB97X-D3(BJ) and def2-TZVP (def2-SVP on C and H past 12 atoms), with core potentials beyond Kr, and with diffuse s and p functions for an anion. Differences of its forces gave the harmonic vibrations. Hirshfeld's charges and spins rest on spherical, spin-restricted Hartree–Fock atoms in their ground configurations, with fractional fillings.", "search": "A neutral's shapes, conformers and spins were searched with the learned potential OrbMol-v2, and then with DFT. Each ion was relaxed in its likely spins, first in def2-SVP, from the neutral's structure, from forms that the potential proposed and, with up to 8 atoms, from stretched and bent ones. It's the lowest form that any start reached, even if its bonds changed. Other isomers weren't searched for, and may lie lower. A second search for Ru(C2H4)(CO)4⁻ started with a neutral ligand pulled off.", "energies": "Differences of single points on those structures, with all electrons and scalar relativity (X2C), in x2c-TZVPPall with diffuse s, p and d functions (on H, x2c-TZVPall with a diffuse s). Each electronic state is the lowest found in ωB97X-D3(BJ), and the other methods start from it. Open shells are unrestricted, and so is a singlet where that was found to lower it. The main method is ωB97M-V, whose VV10 term is added after convergence, and B2GP-PLYP is a double hybrid. Each species has the spin that is lowest in ωB97M-V, unless all three other functionals put another lower. PBE0, and r²SCAN more so, tend to spread a hole or an extra electron too widely, which makes such ions too stable. An anion counts only if it holds its electron, in ωB97M-V and at its own structure, since the energy of one that doesn't depends on the basis.", "shared_terms": "Every method's value includes the same spin–orbit shift, from two-component X2C with Boettger's screening, in a split-valence basis, with 30% exact and 70% non-collinear Slater exchange, whose spin part is scaled where a transition metal's spin would otherwise change. In tests that scaling itself lowered a state by up to 0.14 eV (2% of an ionisation energy), and which states had it isn't recorded. The shift can also miss much of a degenerate level's lowering, which matters most in small radicals of heavy metals. Adiabatic values and thresholds are for 0 K, with the same unscaled zero-point energies. Vertical ones have none. An affinity is positive where the anion lies below the neutral.", "neutrals_whose_search_was_refined_in_PBE0-D3(BJ)_in_dft": ["Ru(C2H4)(CO)4", "Ru(CO)4", "C2H4", "Ru(C2H4)(CO)3", "CO"]}, "checks_against_measurements": ["On 24 measured vertical ionisation energies of transition metals' compounds (d⁰ and d¹⁰ halides and oxides, metallocenes and two carbonyls), ωB97M-V is off by a mean of 0.22 eV (2.3%), which passes the limit of 5% that was set beforehand, as do its trends. It had no case like this one, so this counts as unchecked.", "On 23 measured adiabatic ionisation energies of transition metals' compounds (small oxides, carbonyls, Cp compounds and three monofluorides), ωB97M-V is off by a mean of 0.22 eV (2.9%), which passes the limit of 5% that was set beforehand, as do its trends. It had no case like this one, so this counts as unchecked.", "On 36 measured adiabatic electron affinities of transition metals' compounds (mostly oxides and carbonyls, with only two halides), ωB97M-V is off by a mean of 0.20 eV (9.8%), which passes the limit of 12% that was set beforehand, as do its trends. It had no case like this one, so this counts as unchecked.", "On 14 measured vertical detachment energies (two thirds of them of metal halides' closed-shell anions), ωB97M-V is off by a mean of 0.13 eV (2.7%), but that is too few to judge. It gave no value for 1 more. Its mean signed error is -2.0%, and its largest is 0.22 eV. Its differences between related molecules are 17% off, and 5 of the 5 that are clearly not zero have the right sign. The other methods' mean errors are PBE0-D3(BJ) 11.1% on 14, r²SCAN-D4 15.0% on 14, B2GP-PLYP-D3(BJ) 5.4% on 14, CCSD(T) 1.2% on 14.", "On 16 measured thresholds of dissociative ionisation (of halomethanes, three hydrides and three carbonyls), ωB97M-V is off by a mean of 0.25 eV (2.1%), which passes the limit of 3% that was set beforehand, as do its trends. It had no case like this one, so this counts as unchecked.", "Vertical affinities and the other thresholds have no check of their own."], "check_of_the_search": "120 of these molecules, of up to 25 atoms, were drawn at random and calculated again from other starts, with twice the search. Of 63 main-group ones, 59 kept their ionisation energies and adiabatic affinity within 0.05 eV (about 0.5% of an ionisation energy), and in 1 a value changed by over 0.2 eV or only one search found the ion. Of 57 with a transition metal, 54 kept their ionisation energies and adiabatic affinity within 0.05 eV (about 0.5% of an ionisation energy), and in none a value changed by over 0.2 eV or only one search found the ion.", "check_in_a_second_code": "Psi4 1.11 repeated ωB97M-V's single points for 56 small molecules drawn at random, from its own first guess and with no search for the electronic state. Of 99 adiabatic ionisation energies and affinities, 88 agree within 0.02 eV (about 0.2% of an ionisation energy, or 1% of an affinity), and 9 differ by over 0.1 eV. In 8 of those Psi4's total energies are the higher, as they would be if it stopped in a higher state. The median difference is 0.3 meV. ", "doubts": ["Some of these results are doubtful; see the notes after them."], "ionisation": {"vertical_ionisation_energy": {"eV": {"ωB97M-V": 8.26, "PBE0-D3(BJ)": 8.38, "r²SCAN-D4": 8.44, "B2GP-PLYP-D3(BJ)": 8.61}, "agreement": "They agree on its sign, and span 0.35 eV (4% of ωB97M-V's).", "of_which_eV": {"spin–orbit": -0.01}}, "adiabatic_ionisation_energy": {"eV": {"ωB97M-V": 7.37, "PBE0-D3(BJ)": 7.52, "r²SCAN-D4": 7.65, "B2GP-PLYP-D3(BJ)": 7.74}, "agreement": "They agree on its sign, and span 0.37 eV (5% of ωB97M-V's).", "of_which_eV": {"zero-point": 0.03, "spin–orbit": 0.0}}, "the_ion's_relaxation_from_the_neutral's_structure_in_ωB97M-V_eV": -0.92, "the_orbital_that_is_emptied_in_ωB97M-V": {"percent_on": {"C 2p": 40, "Ru 4d": 38, "C 2s": 9, "O 2p": 6}, "rms_radius_Å": 1.8, "without_that_electron_it_is_a": "doublet"}}, "attachment": {"adiabatic_electron_affinity": {"the_ion_is": "loosely held pieces", "eV": {"ωB97M-V": 0.56, "PBE0-D3(BJ)": 0.82, "r²SCAN-D4": 0.99, "B2GP-PLYP-D3(BJ)": 0.84}, "agreement": "They agree on its sign, and span 0.43 eV (77% of ωB97M-V's).", "of_which_eV": {"zero-point": 0.14, "spin–orbit": 0.0}}, "anion's_vertical_detachment_energy": {"the_ion_is": "loosely held pieces", "eV": {"ωB97M-V": 2.39, "PBE0-D3(BJ)": 2.54, "r²SCAN-D4": 2.62, "B2GP-PLYP-D3(BJ)": 2.59}, "agreement": "They agree on its sign, and span 0.23 eV (10% of ωB97M-V's).", "of_which_eV": {"spin–orbit": 0.0}}, "the_extra_electron's_orbital_in_the_relaxed_anion_in_ωB97M-V": {"percent_on": {"C 2p": 42, "Ru 4d": 20, "O 2p": 19, "C 2s": 9, "beyond the free atoms' filled and partly filled shells": 8}, "rms_radius_Å": 2.1, "without_that_electron_it_is_a": "singlet"}, "notes": ["At the neutral's structure, Ru(C2H4)(CO)4⁻ isn't bound in these calculations, so no vertical affinity is given.", "Ru(C2H4)(CO)4⁻ has 2 stretched or broken Ru–C bonds (4.10, 4.73 Å). Without the long bonds, its pieces are C4O4Ru (Hirshfeld charge -0.94) and C2H4 (Hirshfeld charge -0.06).", "A spectrum is unlikely to show the adiabatic value, since that form is so unlike the neutral, and a barrier may lie between them."]}, "breaking": {"a_threshold_is": "The least energy that an electron has to bring, for two parts at rest in their lowest forms. An ion can appear later than that, since no barrier or rate of breaking is calculated, and attachment happens only at the molecule's resonances, which aren't calculated either. A negative threshold means that the step gives out energy. To break a bond into neutrals or an ion pair, an electron usually has to excite the molecule first, which can take several eV more than the energy given. Only the breaks that are listed were calculated, and another, such as one within a ligand or the loss of H2 or HX, may need less.", "breaks": [{"parts": [{"species": "Ru(CO)4", "name": "tetracarbonylruthenium", "spins": {"Ru(CO)4": "singlet", "Ru(CO)4⁺": "doublet", "Ru(CO)4⁻": "doublet"}, "in_ωB97M-V_eV": {"adiabatic ionisation energy": 7.14, "adiabatic electron affinity": 1.7}}, {"species": "C2H4", "name": "ethylene", "spins": {"C2H4": "singlet", "C2H4⁺": "doublet"}, "in_ωB97M-V_eV": {"adiabatic ionisation energy": 10.23}, "notes": ["No form of C2H4⁻ was found that holds its electron and lies less than 1 eV above C2H4, in ωB97X-D3(BJ) and without zero-point energy."]}], "thresholds": [{"bond dissociation energy at 0 K": "Ru(C2H4)(CO)4 → Ru(CO)4 + C2H4", "eV": {"ωB97M-V": 1.24, "PBE0-D3(BJ)": 1.24, "r²SCAN-D4": 1.25, "B2GP-PLYP-D3(BJ)": 1.25}, "agreement": "They agree on its sign, and span 0.01 eV (1% of ωB97M-V's).", "of_which_eV": {"zero-point": -0.11, "spin–orbit": 0.0}}, {"dissociative ionisation": "e⁻ + Ru(C2H4)(CO)4 → Ru(CO)4⁺ + C2H4 + 2 e⁻", "eV": {"ωB97M-V": 8.38, "PBE0-D3(BJ)": 8.71, "r²SCAN-D4": 8.97, "B2GP-PLYP-D3(BJ)": 9.04}, "agreement": "They agree on its sign, and span 0.66 eV (8% of ωB97M-V's).", "of_which_eV": {"zero-point": -0.1, "spin–orbit": 0.0}, "dissociation_energy_of_Ru(C2H4)(CO)4⁺_into_these_in_ωB97M-V_eV": 1.02}, {"dissociative ionisation": "e⁻ + Ru(C2H4)(CO)4 → Ru(CO)4 + C2H4⁺ + 2 e⁻", "eV": {"ωB97M-V": 11.48, "PBE0-D3(BJ)": 11.45, "r²SCAN-D4": 11.42, "B2GP-PLYP-D3(BJ)": 11.53}, "agreement": "They agree on its sign, and span 0.11 eV (1% of ωB97M-V's).", "of_which_eV": {"zero-point": -0.18, "spin–orbit": 0.0}, "dissociation_energy_of_Ru(C2H4)(CO)4⁺_into_these_in_ωB97M-V_eV": 4.11}, {"dissociative attachment": "e⁻ + Ru(C2H4)(CO)4 → Ru(CO)4⁻ + C2H4", "eV": {"ωB97M-V": -0.45, "PBE0-D3(BJ)": -0.69, "r²SCAN-D4": -0.87, "B2GP-PLYP-D3(BJ)": -0.71}, "agreement": "They agree on its sign, and span 0.42 eV (93% of ωB97M-V's).", "of_which_eV": {"zero-point": -0.15, "spin–orbit": 0.0}, "dissociation_energy_of_Ru(C2H4)(CO)4⁻_into_these_in_ωB97M-V_eV": 0.1}, {"ion pair": "e⁻ + Ru(C2H4)(CO)4 → Ru(CO)4⁻ + C2H4⁺ + e⁻", "eV": {"ωB97M-V": 9.78, "PBE0-D3(BJ)": 9.52, "r²SCAN-D4": 9.3, "B2GP-PLYP-D3(BJ)": 9.57}, "agreement": "They agree on its sign, and span 0.48 eV (5% of ωB97M-V's).", "of_which_eV": {"zero-point": -0.21, "spin–orbit": 0.0}}]}, {"parts": [{"species": "Ru(C2H4)(CO)3", "name": "tricarbonyl(ethylene)ruthenium", "spins": {"Ru(C2H4)(CO)3": "singlet", "Ru(C2H4)(CO)3⁺": "doublet", "Ru(C2H4)(CO)3⁻": "doublet"}, "in_ωB97M-V_eV": {"adiabatic ionisation energy": 6.96, "adiabatic electron affinity": 1.54}}, {"species": "CO", "name": "carbon monoxide", "spins": {"CO": "singlet", "CO⁺": "doublet"}, "in_ωB97M-V_eV": {"adiabatic ionisation energy": 14.21}, "notes": ["No form of CO⁻ was found that holds its electron and lies less than 1 eV above CO, in ωB97X-D3(BJ) and without zero-point energy."]}], "thresholds": [{"bond dissociation energy at 0 K": "Ru(C2H4)(CO)4 → Ru(C2H4)(CO)3 + CO", "eV": {"ωB97M-V": 1.42, "PBE0-D3(BJ)": 1.49, "r²SCAN-D4": 1.53, "B2GP-PLYP-D3(BJ)": 1.47}, "agreement": "They agree on its sign, and span 0.11 eV (8% of ωB97M-V's).", "of_which_eV": {"zero-point": -0.11, "spin–orbit": 0.0}}, {"dissociative ionisation": "e⁻ + Ru(C2H4)(CO)4 → Ru(C2H4)(CO)3⁺ + CO + 2 e⁻", "eV": {"ωB97M-V": 8.38, "PBE0-D3(BJ)": 8.78, "r²SCAN-D4": 9.03, "B2GP-PLYP-D3(BJ)": 9.07}, "agreement": "They agree on its sign, and span 0.69 eV (8% of ωB97M-V's).", "of_which_eV": {"zero-point": -0.11, "spin–orbit": 0.0}, "dissociation_energy_of_Ru(C2H4)(CO)4⁺_into_these_in_ωB97M-V_eV": 1.01}, {"dissociative ionisation": "e⁻ + Ru(C2H4)(CO)4 → Ru(C2H4)(CO)3 + CO⁺ + 2 e⁻", "eV": {"ωB97M-V": 15.63, "PBE0-D3(BJ)": 15.47, "r²SCAN-D4": 15.37, "B2GP-PLYP-D3(BJ)": 15.5}, "agreement": "They agree on its sign, and span 0.26 eV (2% of ωB97M-V's).", "of_which_eV": {"zero-point": -0.1, "spin–orbit": 0.0}, "dissociation_energy_of_Ru(C2H4)(CO)4⁺_into_these_in_ωB97M-V_eV": 8.27}, {"dissociative attachment": "e⁻ + Ru(C2H4)(CO)4 → Ru(C2H4)(CO)3⁻ + CO", "eV": {"ωB97M-V": -0.12, "PBE0-D3(BJ)": -0.17, "r²SCAN-D4": -0.25, "B2GP-PLYP-D3(BJ)": -0.25}, "agreement": "They agree on its sign, and span 0.13 eV (108% of ωB97M-V's).", "of_which_eV": {"zero-point": -0.17, "spin–orbit": 0.0}, "dissociation_energy_of_Ru(C2H4)(CO)4⁻_into_these_in_ωB97M-V_eV": 0.44}, {"ion pair": "e⁻ + Ru(C2H4)(CO)4 → Ru(C2H4)(CO)3⁻ + CO⁺ + e⁻", "eV": {"ωB97M-V": 14.09, "PBE0-D3(BJ)": 13.81, "r²SCAN-D4": 13.58, "B2GP-PLYP-D3(BJ)": 13.77}, "agreement": "They agree on its sign, and span 0.51 eV (4% of ωB97M-V's).", "of_which_eV": {"zero-point": -0.17, "spin–orbit": 0.0}}]}], "notes": ["In ωB97M-V the lowest dissociative ionisation here is e⁻ + Ru(C2H4)(CO)4 → Ru(C2H4)(CO)3⁺ + CO + 2 e⁻, at 8.38 eV. Another is lower in PBE0-D3(BJ), r²SCAN-D4 and B2GP-PLYP-D3(BJ).", "In ωB97M-V the lowest dissociative attachment here is e⁻ + Ru(C2H4)(CO)4 → Ru(CO)4⁻ + C2H4, at -0.45 eV. It's the lowest in the other methods too."]}, "structures": [{"species": "Ru(C2H4)(CO)4", "spin": "singlet", "in_ωB97X-D3(BJ)": {"parts": [{"part": "Ru", "count": 1, "Hirshfeld_charge_e": 0.23}, {"part": "C2H4", "count": 1, "distances_Å": {"Ru–C": [2.193, 2.193]}, "Hirshfeld_charge_e": -0.16}, {"part": "CO", "count": 2, "distances_Å": {"Ru–C": 1.942}, "Hirshfeld_charge_e": -0.06}, {"part": "CO", "count": 2, "distances_Å": {"Ru–C": 1.944}, "Hirshfeld_charge_e": 0.02}], "angles_degrees": {"C–Ru–C": [92, 108, 173], "C–Ru–C2H4": [87, 126]}, "zero_point_energy_eV": 2.41, "atoms_Å": "Ru 0.000 0.000 0.000; C -0.143 -0.151 -2.183; C 1.219 0.081 -1.821; H -0.728 0.658 -2.632; H -0.450 -1.144 -2.526; H 1.665 1.065 -1.996; H 1.943 -0.737 -1.890; C -1.793 -0.234 0.707; O -2.850 -0.372 1.116; C 0.324 -1.917 0.001; O 0.525 -3.036 -0.044; C -0.267 1.912 -0.225; O -0.412 3.026 -0.402; C 1.209 0.275 1.495; O 1.928 0.435 2.367"}}, {"species": "Ru(C2H4)(CO)4⁺", "spin": "doublet", "⟨S²⟩_in_ωB97M-V": 0.75, "starts_relaxed": {"by the learned potential": 26, "by DFT": 3}, "in_ωB97X-D3(BJ)": {"parts": [{"part": "Ru", "count": 1, "Hirshfeld_charge_e": 0.33, "Hirshfeld_spin": 0.63}, {"part": "C2H4", "count": 1, "distances_Å": {"Ru–C": [2.418, 2.437]}, "Hirshfeld_charge_e": 0.21, "Hirshfeld_spin": 0.11}, {"part": "CO", "count": 1, "distances_Å": {"Ru–C": 1.948}, "Hirshfeld_charge_e": 0.1, "Hirshfeld_spin": 0.09}, {"part": "CO", "count": 2, "distances_Å": {"Ru–C": 1.986}, "Hirshfeld_charge_e": 0.13, "Hirshfeld_spin": 0.06}, {"part": "CO", "count": 1, "distances_Å": {"Ru–C": 1.97}, "Hirshfeld_charge_e": 0.1, "Hirshfeld_spin": 0.06}], "angles_degrees": {"C–Ru–C": [90, 91, 94, 96, 172], "C–Ru–C2H4": [88, 101, 163]}, "zero_point_energy_eV": 2.438, "atoms_Å": "Ru 0.000 0.000 0.000; C 0.636 -0.022 -2.333; C 1.798 0.199 -1.633; H 0.071 0.809 -2.770; H 0.362 -1.026 -2.674; H 2.193 1.212 -1.502; H 2.483 -0.623 -1.405; C -1.451 -0.163 1.290; O -2.263 -0.253 2.070; C 0.236 -1.972 -0.006; O 0.390 -3.089 -0.019; C -0.378 1.939 -0.209; O -0.573 3.042 -0.338; C 1.428 0.293 1.324; O 2.229 0.459 2.103"}}, {"species": "Ru(C2H4)(CO)4⁻", "spin": "doublet", "⟨S²⟩_in_ωB97M-V": 0.76, "starts_relaxed": {"by the learned potential": 23, "by DFT": 7}, "in_ωB97X-D3(BJ)": {"parts": [{"part": "Ru", "count": 1, "Hirshfeld_charge_e": 0.08, "Hirshfeld_spin": 0.29}, {"part": "C2H4", "count": 1, "distances_Å": {"Ru–C": [4.1, 4.727]}, "Hirshfeld_charge_e": -0.06, "Hirshfeld_spin": 0.05}, {"part": "CO", "count": 2, "distances_Å": {"Ru–C": 1.889}, "Hirshfeld_charge_e": -0.26, "Hirshfeld_spin": 0.11}, {"part": "CO", "count": 2, "distances_Å": {"Ru–C": 1.915}, "Hirshfeld_charge_e": -0.25, "Hirshfeld_spin": 0.22}], "angles_degrees": {"C–Ru–C": [98, 122, 146], "C–Ru–C2H4": [59, 87, 116, 120]}, "zero_point_energy_eV": 2.267, "atoms_Å": "Ru 0.000 0.000 0.000; C 1.176 0.873 -4.494; C 1.251 -0.316 -3.892; H 0.828 1.758 -3.952; H 1.457 1.007 -5.546; H 0.967 -0.440 -2.839; H 1.598 -1.208 -4.428; C -1.853 -0.186 0.319; O -2.969 -0.268 0.631; C 0.451 -1.858 -0.110; O 0.726 -2.984 -0.184; C -0.048 1.669 -0.932; O -0.073 2.676 -1.512; C 1.197 0.488 1.378; O 1.835 0.793 2.300"}}], "notes_on_the_results": {"doubts": ["ωB97M-V lies 0.40 eV outside the other functionals' range for e⁻ + Ru(C2H4)(CO)4 → Ru(C2H4)(CO)3⁺ + CO + 2 e⁻ (and over 0.3 eV for 1 more threshold), so the main value is unsure. In smaller compounds of transition metals where it did so, CCSD(T) usually lay towards the others."]}, "run_times": ["ωB97X-D3(BJ) relaxations of a neutral species, with its vibrations, and its single points in four functionals and with spin–orbit coupling, and its ions at that structure, its Hartree–Fock orbitals and its dipole in small fields, in PySCF (15 atoms): 932 s on 16 vCPUs (AMD EPYC).", "search over the ions' shapes, conformers and spins, with the learned potential OrbMol-v2, 4 runs (6 to 15 atoms): 23 to 113 s each on 4 vCPUs (AMD EPYC, Intel Xeon).", "ωB97X-D3(BJ) relaxations of a cation, with its vibrations, and its single points in four functionals and with spin–orbit coupling, in PySCF (15 atoms): 1,459 s on 16 vCPUs (AMD EPYC).", "ωB97X-D3(BJ) relaxations of an anion, with its vibrations, and its single points in four functionals and with spin–orbit coupling, in PySCF (15 atoms): 1,320 s on 16 vCPUs (Intel Xeon).", "ωB97X-D3(BJ) relaxations of an anion, with its vibrations, and its single points in four functionals and with spin–orbit coupling, in PySCF (15 atoms): 1,161 s on 32 vCPUs (AMD EPYC).", "ωB97X-D3(BJ) relaxations of a neutral species, with its vibrations, and its single points in four functionals and with spin–orbit coupling, and its ions at that structure, its Hartree–Fock orbitals and its dipole in small fields, in PySCF, 2 runs (9 to 13 atoms): 972 to 1,235 s each on 8 vCPUs (AMD EPYC).", "ωB97X-D3(BJ) relaxations of a cation, with its vibrations, and its single points in four functionals and with spin–orbit coupling, in PySCF, 2 runs (9 to 13 atoms): 1,551 to 1,658 s each on 8 vCPUs (AMD EPYC).", "ωB97X-D3(BJ) relaxations of an anion, with its vibrations, and its single points in four functionals and with spin–orbit coupling, in PySCF, 2 runs (9 to 13 atoms): 1,226 to 1,804 s each on 8 vCPUs (AMD EPYC).", "ωB97X-D3(BJ) relaxations of a neutral species, with its vibrations, and its single points in four functionals and with spin–orbit coupling, and its ions at that structure, its Hartree–Fock orbitals and its dipole in small fields, in PySCF, 2 runs (2 to 6 atoms): 21 to 58 s each on 4 vCPUs (AMD EPYC).", "ωB97X-D3(BJ) relaxations of a cation, with its vibrations, and its single points in four functionals and with spin–orbit coupling, in PySCF, 2 runs (2 to 6 atoms): 26 to 63 s each on 4 vCPUs (AMD EPYC).", "ωB97X-D3(BJ) relaxations of an anion, in PySCF, 2 runs (2 to 6 atoms): 14 to 246 s each on 4 vCPUs (AMD EPYC, Intel Xeon)."]}